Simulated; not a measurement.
{"formula": "Li6Y(BO3)3", "space_group": "P2_1/c", "property": "band gap under pressure", "method": {"name": "r²SCAN, from cells of slightly less and more volume with the shape and atoms relaxed, at 0 K", "program": "dft", "known_error": "In our tests of r²SCAN on nine mostly stiff crystals without moments, the gap's dE/d ln V was on average 1.0 eV from the measured one and its dE/dP 7 meV per GPa, though a soft crystal's error per GPa can be many times that."}, "notes": ["The remaining notes are on the crystal's structure and ground state.", "The gap in r²SCAN is typically 20 to 30% too narrow, by our tests."], "structure": {"cell": {"a": 7.163, "b": 16.329, "c": 6.627, "beta": 105.3}, "sites": [["Li", "4e", 0.0461, 0.0299, 0.1705], ["Li", "4e", 0.0604, 0.7047, 0.0466], ["Li", "4e", 0.1935, 0.5345, 0.0558], ["Li", "4e", 0.2148, 0.2057, 0.8659], ["Li", "4e", 0.3635, 0.0527, 0.9175], ["Li", "4e", 0.4291, 0.0035, 0.3238], ["Y", "4e", 0.4196, 0.69, 0.8476], ["B", "4e", 0.0594, 0.615, 0.689], ["B", "4e", 0.2138, 0.1208, 0.4993], ["B", "4e", 0.4151, 0.635, 0.3382], ["O", "4e", 0.0358, 0.0881, 0.4136], ["O", "4e", 0.0771, 0.6981, 0.7283], ["O", "4e", 0.1075, 0.0783, 0.9241], ["O", "4e", 0.2228, 0.5681, 0.771], ["O", "4e", 0.2396, 0.2026, 0.5566], ["O", "4e", 0.3513, 0.6851, 0.1656], ["O", "4e", 0.3804, 0.0739, 0.5392], ["O", "4e", 0.4112, 0.5524, 0.3236], ["O", "4e", 0.493, 0.6734, 0.5286]], "relaxed_in": "r²SCAN", "starting_structure": "a measured one from the Crystallography Open Database"}, "values": {"gap_slope_with_pressure_meV_per_GPa": 50.4, "gap_slope_with_log_volume_eV": -4.22, "least_direct_gap_slope_with_log_volume_eV": -4.22, "hydrostatic_bulk_modulus_GPa": 83.7}, "ground_state": {"method": "r²SCAN", "program": "dft", "energy_above_hull_meV_per_atom": 5, "band_gap_eV": 5.42, "magnetic_order": "none"}, "notes_on_the_results": {"notes": ["With 2% less and more volume (steps of 0.02 in ln V), and the shape and atoms relaxed, the pressure changes by +1.74 and −1.61 GPa, which is a bulk modulus of 83.7 GPa. Each 1% of volume changes a by 0.31%, b by 0.28% and c by 0.44%, and the angles too.", "The r²SCAN gap changes by +84 meV when squeezed and by −84 meV when stretched, so dE/d ln V is −4.22 eV and dE/dP is 50.4 meV per GPa.", "The gap stays direct, so the least direct gap has nearly the same slope."]}, "run_times": {"this_property": ["r²SCAN relaxation in a fixed cell, 7 runs (76 atoms, 60 k-points): from 45 s (5 steps) to 88 s (4 steps) on 16 vCPUs, summing to 6.6 min.", "r²SCAN single point with band energies, 3 runs (76 atoms): from 13 s (20 k-points, bands at 28 k-points) to 33 s (16 k-points, bands at 28 k-points) on 16 vCPUs, summing to 70 s.", "Together these used 2.1 vCPU-hours."]}}